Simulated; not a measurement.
{"property": "binding energies and charge levels of a defect pair", "host": "rhombohedral LaAlO₃", "formula": "LaAlO3", "space_group": "R-3c", "defect": "F on a site of O next to Hf on a site of Al", "symbol": "F_O–Hf_Al", "method": "The defects' values and the gaps are calculated by DFT, and not measured. The main ones are the hybrid HSE06's, with PBE0's and r²SCAN's beside them where those were obtained. The program is the DFT code, a plane-wave PAW code, at 420 eV, with one mean-value k-point in each supercell. In every functional the cell is held at r²SCAN's lattice, and the host's sites and the distances between them are r²SCAN's. At each charge r²SCAN relaxed many starts in the small cell (sites, bonds made or broken, spins and random moves), and the best of those in the main cell. HSE06 then relaxed the best few at the charges that might be stable, with further starts where a carrier might settle on one atom. PBE0, whose gap is wider, relaxed HSE06's lowest states again. Charged cells have Kumagai and Oba's correction (Phys. Rev. B 89, 195205), by our own code, with the static permittivity. Band edges are the perfect crystal's in the same functional, a hybrid's from a coarse mesh plus r²SCAN's change to a fine one, and they aren't shifted to the measured gap. A hybrid's band edges have the atoms where its own relaxed perfect supercell has them. As a check of the size, r²SCAN's lowest structures were relaxed again in the large cell. There is no spin–orbit coupling, dispersion term or vibrational energy. Each run's spin is collinear and fixed. Open shells with no net spin were tried only on dangling bonds in a covalent crystal, or where some moments had turned over by themselves. Holes on separate anions were mostly tried only with parallel spins, so their net spin is undecided.", "known_error": "Against 60 measured levels of pairs, most of them in Si and none a deep one in an oxide, this method's HSE06 missed by 0.09 eV on average and by at most 0.42, so close levels or spins may be in the wrong order, and 14 of the 60 came out metastable or at or beyond a band's edge. Against 18 measured binding energies HSE06 missed by 0.21 eV on average and by at most 0.74, nearly always binding too strongly. Other functionals' values weren't checked against measurements. Levels in wide-gap oxides and nitrides are probably less sure, since they move with the share of exact exchange. The large cell moved about 95% of r²SCAN's levels and bindings by 0.09 eV or less, though it tends to move a layered host's further. Searching 61 defects again, with three times the random moves, found a lower state in HSE06 for 5 of them, by 0.2 to 0.5 eV, and at 7 of 183 stable charges.", "definitions": "The two parts are nearest neighbours of their kinds of site, and an interstitial lies beside its partner or on an atom beside it. A binding energy is the separate parts' energy less the pair's, so it's positive where they attract. At a fixed charge the parts share it in the cheapest way that their counted states allow, which may leave a hole (h⁺) or an electron (e⁻) to the crystal. At a given Fermi level each has its own stable charge, and electrons come and go at that level. A neutral defect is the lowest of its neutral state and its charged ones with their carriers given to the crystal, at the band's edge or self-trapped. Each charge has the lowest sites, shape and spin that were found for it, so a level may join states on unlike sites. Levels are thermodynamic. Stable charges, structures and unlabelled values are HSE06's. A level at or just beyond an edge is of a localised state, and may lie inside the real gap, above all where HSE06's is too narrow. Another functional's values are for the same charges, from its own valence band, and may lie outside its own gap. They're left out where no such state was obtained in it, or its lowest isn't counted. A state isn't counted if a carrier has over 30% of its weight spread on the far half of the atoms, so shallow, hydrogen-like levels are missing, and such a donor or acceptor shows as charged across the gap. Nor is one in which the host breaks down at an extreme charge, by joining its anions with more holes than the parts bring or by further atoms leaving their sites, though most that have a milder charge's shape do count, as do most pairs with v_O at +2. Such states weren't searched in full. A state's energy is its cell's less the perfect cell's, with its electrons exchanged at the valence band's top and no reservoir for its atoms. Its nearest atoms are in Å from its middle. An atom's moment is the spin in its share of the cell, which can be a neighbour's dangling bond's. A small v is a vacancy.", "notes_with_values_in_HSE06_unless_they_name_another_method": [], "band_gap_eV": {"HSE06": 5.46, "PBE0": 6.2, "r2SCAN": 4.4}, "binding_energies": {"at_fixed_charge": [{"reaction": "F_O(+1) + Hf_Al(+1) → F_O–Hf_Al(+2)", "binding_eV": {"HSE06": -0.57, "PBE0": -0.57, "r2SCAN": -0.52, "r2SCAN_in_the_large_cell": -0.48}}, {"reaction": "F_O(+1) + Hf_Al(+1) + e⁻ → F_O–Hf_Al(+1)", "binding_eV": {"HSE06": -0.43}}], "by_fermi_level_in_HSE06": [{"fermi_level": "the valence band's top", "reaction": "F_O(+1) + Hf_Al(+1) → F_O–Hf_Al(+2)", "binding_eV": {"HSE06": -0.57}}, {"fermi_level": "mid-gap", "reaction": "F_O(+1) + Hf_Al(+1) → F_O–Hf_Al(+2)", "binding_eV": {"HSE06": -0.57}}, {"fermi_level": "the conduction band's bottom", "reaction": "F_O(+1) + Hf_Al(+1) + e⁻ → F_O–Hf_Al(+1)", "binding_eV": {"HSE06": -0.43}}], "between_neutral_defects_in_HSE06": {"binding_eV": {"HSE06": -0.43}, "with_their_carriers_in_the_crystal": ["F_O–Hf_Al(+1)", "F_O(+1)", "Hf_Al(+1)"]}, "further_apart_in_r2SCAN": {"charge": 2, "about": "Some pairings beyond nearest neighbours, on the nearest pair's kinds of site, each relaxed once at its spin, with no search. A negative energy means that it's bound more strongly.", "pairings": [{"sites_apart_Å": 4.14, "energy_above_the_nearest_pair_eV": {"r2SCAN": -0.44}}, {"sites_apart_Å": 4.14, "energy_above_the_nearest_pair_eV": {"r2SCAN": -0.43}}, {"sites_apart_Å": 4.34, "energy_above_the_nearest_pair_eV": {"r2SCAN": -0.48}}, {"sites_apart_Å": 4.35, "energy_above_the_nearest_pair_eV": {"r2SCAN": -0.47}}]}}, "stable_charges_in_HSE06": [2, 1], "charge_transition_levels": [{"transition": "(+2/+1)", "above_valence_band_eV": {"HSE06": 5.32, "PBE0": 5.72, "r2SCAN": 4.49, "r2SCAN_in_the_large_cell": 4.52}, "below_conduction_band_in_HSE06_eV": 0.14}], "parts_alone": {"F_O": {"stable_charges_in_HSE06": [1], "charge_transition_levels": []}, "Hf_Al": {"stable_charges_in_HSE06": [1], "charge_transition_levels": []}}, "states": [{"method": "HSE06", "charge": 2, "stable_for_fermi_levels_eV": [0.0, 5.32], "net_spin_μB": 0, "structure": "One F lies 0.35 Å from a 6-fold site of O, with 1 Al at 1.94 Å, 1 Hf at 2.14 Å and 2 La at 2.57 to 2.84 Å. One Hf lies on a 6-fold site of Al, with 5 O at 1.93 to 2.01 Å and 1 F at 2.14 Å. Those two atoms are 2.14 Å apart.", "energy_eV": {"HSE06": -15430.644}, "of_which_Kumagai_Oba_correction_eV": 0.681, "nearest_atoms": ["F 0.00 -0.77 -0.74", "Hf 0.00 0.77 0.74", "O 0.01 2.16 2.08", "Al 0.00 -2.51 -1.59", "O 1.48 1.59 -0.33", "O -1.32 1.68 -0.45", "O 1.34 -0.39 1.69", "O -1.47 -0.30 1.58", "La 0.00 0.78 -2.78", "O 1.29 -1.74 -2.74", "O -1.38 -1.80 -2.66", "O 1.38 -2.97 -0.36", "O -1.29 -3.02 -0.30", "La -2.83 -0.89 -0.47", "La 2.83 -0.89 -0.46", "La -0.01 -2.52 1.81", "La 0.00 0.66 4.09", "La 2.80 2.31 1.79", "La -2.79 2.31 1.79", "La 0.01 3.92 -0.46", "O -2.66 0.58 -2.46", "O 2.68 0.58 -2.46"]}, {"method": "HSE06", "charge": 1, "stable_for_fermi_levels_eV": [5.32, 5.46], "net_spin_μB": 1, "structure": "One F lies 0.36 Å from a 6-fold site of O, with 1 Al at 1.90 Å, 1 Hf at 2.14 Å, 1 O at 2.43 Å and 3 La at 2.46 to 2.96 Å. One Hf lies on a 6-fold site of Al, with 5 O at 2.01 to 2.06 Å and 1 F at 2.14 Å. Those two atoms are 2.14 Å apart. Its largest moments, in μB, are 0.28 on Hf, 0.15 on La, 0.15 on La, 0.12 on F and 0.10 on O.", "energy_eV": {"HSE06": -15425.321}, "of_which_Kumagai_Oba_correction_eV": 0.27, "nearest_atoms": ["F -0.25 -0.90 -0.53", "Hf 0.25 0.90 0.53", "Al 0.17 -2.35 -1.68", "O -1.04 1.88 -0.66", "O 0.33 2.40 1.86", "O 1.47 -0.25 1.64", "O 1.82 1.91 -0.30", "O -1.38 0.17 1.56", "O -1.05 -3.19 -0.49", "La -2.70 -0.67 -0.54", "O -1.26 -1.66 -2.71", "O 1.60 -2.76 -0.49", "La 0.15 -2.36 1.71", "O 1.38 -1.36 -2.75", "La 0.20 0.92 -2.83", "La 2.97 -0.67 -0.56", "La 0.25 4.08 -0.55", "La 2.97 2.49 1.72", "La 0.18 0.89 3.93", "O -2.39 -2.29 1.73", "La -2.56 2.47 1.70", "O -2.41 0.81 -2.63"]}], "search": {"charges_tried": [0, 1, 2], "r2SCAN_relaxations_in_the_small_cell": 181, "r2SCAN_relaxations_in_the_main_cell": 11, "HSE06_relaxations": 2}, "host_crystal": {"lattice": "relaxed in r²SCAN", "primitive_cell_Å": ["-2.6840 1.5496 4.3700", "-2.6840 -1.5496 -4.3700", "0.0000 -3.0992 4.3700"], "atoms_Å": ["La -2.6840 -1.5496 -1.0925", "La -2.6840 -1.5496 5.4625", "Al 0.0000 0.0000 0.0000", "Al -2.6840 -1.5496 2.1850", "O -2.8458 0.0000 3.2775", "O -2.5221 -3.0992 1.0925", "O -3.9450 -2.4646 3.2775", "O -1.4229 -0.6346 1.0925", "O -1.2610 -2.1842 3.2775", "O -4.1069 -0.9150 1.0925"], "static_permittivity_in_r2SCAN_xx_yy_zz": [25.7, 25.7, 28.8], "supercells": {"small": {"atoms": 80, "nearest_image_Å": 10.7}, "main": {"atoms": 160, "nearest_image_Å": 13.1, "matrix": [[-1, 1, -1], [-1, 1, 3], [3, 1, -1]], "k_point": [0.23, -0.23, -0.25]}, "large": {"atoms": 330, "nearest_image_Å": 16.1}}}, "run_times": ["search of many r²SCAN relaxations, four at a time, in the small cell, 7 runs (80 atoms): 431 to 1,507 s each on 16 vCPUs (AMD EPYC).", "r²SCAN relaxation, in the main cell, 16 runs: 46 to 291 s each on 8 vCPUs (AMD EPYC).", "HSE06 band edges, in the primitive cell (10 atoms): 12 s on 32 vCPUs (AMD EPYC).", "r²SCAN band edges, in the primitive cell, 2 runs (10 atoms): 6 to 11 s each on 32 vCPUs (AMD EPYC).", "HSE06 relaxation, in the main cell, 3 runs: 6 to 16 s each on one H100.", "r²SCAN relaxation, in the large cell, 3 runs: 5 to 12 s each on one H100.", "PBE0 relaxation, in the main cell, 3 runs: 6 to 12 s each on one H100.", "PBE0 band edges, in the primitive cell (10 atoms): 12 s on 32 vCPUs (AMD EPYC).", "HSE06 band edges, in the primitive cell (10 atoms): 35 s on 16 vCPUs (Intel Xeon).", "PBE0 band edges, in the primitive cell (10 atoms): 26 s on 16 vCPUs (Intel Xeon)."]}